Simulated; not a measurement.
{"formula": "SrPtSb2", "space_group": "Cmcm", "property": "electric field gradients and quadrupole couplings", "method": {"name": "r²SCAN+rVV10", "program": "dft", "known_error": "These runs use's own PAW data, which differ from the ground state's."}, "notes": ["The gradients are for atoms at rest. Vzz is the tensor's principal value of largest size. A coupling is the size of eQVzz/h, for the isotope's tabulated quadrupole moment Q (Stone, IAEA, INDC(NDS)-0833, 2021). A site's number counts its element's sites in the structure's order.", "Spin–orbit coupling is left out, which can move the gradients at and beside Pt and Sb. In our tests it moved some heavy elements' by next to nothing, and Bi's in Bi₂Se₃ by over half.", "We haven't compared a gradient at Pt with measurement, so the known error doesn't cover it."], "caution": "Some of these results are doubtful; see the notes after them.", "structure": {"cell": {"a": 4.686, "b": 18.097, "c": 5.011}, "sites": [["Sr", "4c", 0, 0.1066, 0.25], ["Pt", "4c", 0, 0.3147, 0.25], ["Sb", "4c", 0, 0.4602, 0.25], ["Sb", "4c", 0, 0.745, 0.25]], "relaxed_in": "r²SCAN+rVV10", "starting_structure": "a calculated one, made by putting other elements into a structure from the Materials Project or the Crystallography Open Database and relaxing it with the learned potential PET-OMat"}, "values": {"sites": {"Sr": {"Vzz_1e21_V_per_m2": 0.57, "asymmetry": 0.9, "isotope": "87Sr", "quadrupole_coupling_size_MHz": 4.24, "highest_NQR_line_MHz": 0.657}, "Pt": {"Vzz_1e21_V_per_m2": 6.37, "asymmetry": 0.02, "Vzz_axis": "along c"}, "Sb1": {"Vzz_1e21_V_per_m2": 30.7, "asymmetry": 0.58, "isotope": "121Sb", "quadrupole_coupling_size_MHz": 403, "highest_NQR_line_MHz": 114}, "Sb2": {"Vzz_1e21_V_per_m2": -16.4, "asymmetry": 0.51, "isotope": "121Sb", "quadrupole_coupling_size_MHz": 215, "highest_NQR_line_MHz": 61.8}}}, "ground_state": {"method": "r²SCAN+rVV10", "program": "dft", "energy_above_hull_meV_per_atom": 54, "magnetic_order": "none"}, "notes_on_the_results": {"notes": ["By Löwdin's projections in the DFT code, Pt's d orbitals hold 9.08 electrons, and dxy + dx²−y² − (dxz + dyz)/2 − dz² is +0.06, with z along the axis of Vzz. These counts move charge from anions to cations, so they compare only between sites with like neighbours, and to about 0.03 electron. A positive imbalance makes Vzz more positive, but uneven p orbitals, which aren't counted, often outweigh it.", "The gradient at Pt is what is left of large parts that cancel.", "At Sr, Sb1 and Sb2, a coarser mesh of k-points may change the gradient by up to a quarter, or by 0.04 × 10²¹ V/m² where it is small.", "Where the asymmetry is near 1, Vzz's sign and axis say little."]}, "run_times": {"this_property": ["r²SCAN+rVV10 single point with electric field gradients (8 atoms, 1,944 k-points): 2.7 min on 4 vCPUs (Intel Xeon).", "r²SCAN+rVV10 single point with electric field gradients on a coarser k-mesh as a check (8 atoms, 1,080 k-points): 68 s on 4 vCPUs (Intel Xeon).", "r²SCAN+rVV10 single point (8 atoms, 450 k-points): 14 s on 16 vCPUs (AMD EPYC).", "Together these used 19 vCPU-minutes."]}}